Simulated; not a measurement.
{"formula": "Na2TlMnO4", "space_group": "P2/m", "property": "magnetocrystalline anisotropy and orbital moments", "method": {"name": "r²SCAN with spin–orbit coupling, in the projected form, by second variation", "program": "dft", "known_error": "Our tests hardly cover such a crystal, and so don't give its error. r²SCAN has no unique form for spins that can tilt. On 60 random magnets with small cells, in the DFT code but with older PAW data and coarser k-meshes, the spin–orbit part in its multicollinear form, which we trust less, differed from the projected form's by a median of 21%, and had the other sign for 6. In the projected form, second variation came within 10% of self-consistent runs for 56 of the 58 of those that had both."}, "notes": ["With so heavy an element, second variation can be a third off a self-consistent result.", "The anisotropy is for 0 K, and includes the dipolar energy. We haven't tested the orbital moments against measurements.", "An element's sites are numbered as they come in the structure.", "The remaining notes are on the crystal's structure and ground state.", "In our tests on oxides, the gap in r²SCAN with a U missed measured ones by 0.5 eV on average, and was about as often too wide as too narrow.", "r²SCAN+U can choose the wrong magnetic order, or give one to a crystal that really has none."], "caution": "Some of these results are doubtful; see the notes after them.", "structure": {"cell": {"a": 5.487, "b": 3.286, "c": 5.639, "beta": 107.3}, "sites": [["Na", "1a", 0, 0, 0], ["Na", "1e", 0.5, 0.5, 0], ["Tl", "1f", 0, 0.5, 0.5], ["Mn", "1g", 0.5, 0, 0.5], ["O", "2m", 0.2822, 0, 0.7114], ["O", "2n", 0.2721, 0.5, 0.2859]], "relaxed_in": "r²SCAN+U (U = 1.7 eV on Mn)", "starting_structure": "a calculated one from the Alexandria database"}, "values": {"anisotropy_constant_MJ_per_m3": 0.024, "anisotropy_energy_meV_per_magnetic_atom": 0.014, "hard_axis": "[1 0 −0.87]", "direction_is_clear_of_the_known_error": false, "orbital_moments_μB": {"spins along [0.97 0 1]": {"Mn": -0.019, "O1": -0.002}, "spins along b": {"Mn": -0.016, "O1": -0.002}}}, "ground_state": {"method": "r²SCAN+U", "program": "dft", "energy_above_hull_meV_per_atom": 79, "magnetic_order": "antiferromagnetic"}, "notes_on_the_results": {"notes": ["In the calculated order, spins are parallel out to 3.29 Å, and opposed in all of the Mn–Mn pairs at 5.49 Å and in none at 5.64 Å. The real crystal's pattern can be another.", "These values may be far off, even in sign, since it is an insulator whose Mn has 4 of one spin's d orbitals, and none of the other's, over 80% full.", "Spin–orbit coupling is added to the collinear state by second variation. In r²SCAN the spin moments within atomic spheres are Mn ±3.31, O2 ±0.04 μB. This calculation leaves out the U, so its moments and gap differ from the ground state's. Without spin–orbit coupling, and on a rough k-mesh, the gap is about 0.5 eV.", "The easiest direction comes out as [0.97 0 1]. Spins along b cost 0.014 meV per magnetic atom more, and along [1 0 −0.87], the hardest, 0.649. The barrier between the first two is K = 0.024 MJ/m³. K is less than semilocal functionals usually miss by in an insulator, so which direction is easier isn't settled.", "In meV per magnetic atom, the energy along b less that along [0.97 0 1] is made of +0.100 from spin–orbit coupling in second variation and −0.086 from the dipolar fields between the atoms (without a sample's shape). Half the change in each element's spin–orbit energy is Na +0.000, Tl +0.018, Mn +0.086, O −0.005. That splits what two elements cause together equally between them, and would add up to the first part if second order were exact.", "Orbital moments are means over a site's atoms, projected on orthogonalised (Löwdin) atomic orbitals, in second variation, and positive where parallel to the atom's spin.", "The dipolar part is summed over the spin density of the run without spin–orbit coupling. It leaves out each atom's field on itself, taking an atom to be all the points that lie nearest to it. With touching spheres as the atoms, it would be −0.080 meV per magnetic atom, in place of −0.086.", "In its projected form, r²SCAN sees the spin density only along the direction that is being tested, so a tilt of the spins away from that direction has no exchange field.", "The finest k-mesh has 640 points, with a smearing of 0.05 eV. The directions are compared by their free energies at that smearing. The PAW data and the cutoff, of 594 eV, are the defaults of the DFT code."]}, "run_times": {"this_property": ["r²SCAN single point (16 atoms, 80 k-points, spin-polarised): 20 s on 4 vCPUs (Intel Xeon).", "NumPy and SciPy, dipolar sum over the spin density: 9 s on 4 vCPUs (Intel Xeon).", "r²SCAN single point with force-theorem magnetic anisotropy, continued from the converged state, 2 runs (16 atoms, 80 k-points, spin-polarised): 70 s and 4.6 min (640-point k-mesh for the non-self-consistent bands) on 4 vCPUs (Intel Xeon).", "Together these used 25 vCPU-minutes."]}}